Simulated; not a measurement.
{"formula": "Pb2LuAl3O8", "space_group": "Pn-3m", "property": "band gap under pressure", "method": {"name": "r²SCAN, from cells of slightly less and more volume with the shape and atoms relaxed, at 0 K", "program": "dft", "known_error": "In our tests of r²SCAN on nine mostly stiff crystals without moments, the gap's dE/d ln V was on average 1.0 eV from the measured one and its dE/dP 7 meV per GPa, though a soft crystal's error per GPa can be many times that."}, "notes": ["The slopes leave out spin–orbit coupling, which can change them.", "The remaining notes are on the crystal's structure and ground state.", "The gap in r²SCAN is typically 20 to 30% too narrow, by our tests.", "With spin–orbit coupling a gap in r²SCAN is usually too narrow, so it needn't be nearer the real one than the gap without."], "caution": "Some of these results are doubtful; see the notes after them.", "values": {"gap_slope_with_pressure_meV_per_GPa": null, "gap_slope_with_log_volume_eV": null, "least_direct_gap_slope_with_log_volume_eV": null, "hydrostatic_bulk_modulus_GPa": 110}, "structure": {"origin_choice": 2, "cell": {"a": 9.404}, "sites": [["Pb", "8e", 0.3845, 0.3845, 0.3845], ["Lu", "4b", 0, 0, 0], ["Al", "12f", 0.5, 0.25, 0.75], ["O", "8e", 0.1363, 0.1363, 0.1363], ["O", "24k", 0.0901, 0.0901, 0.7654]], "relaxed_in": "r²SCAN", "starting_structure": "a measured one from the Crystallography Open Database"}, "ground_state": {"method": "r²SCAN", "program": "dft", "energy_above_hull_meV_per_atom": 54, "band_gap_eV": 3.34, "band_gap_with_spin_orbit_eV": 2.84, "magnetic_order": "none"}, "notes_on_the_results": {"notes": ["With 2% less and more volume (steps of 0.02 in ln V), and the shape and atoms relaxed, the pressure changes by +2.29 and −2.12 GPa, which is a bulk modulus of 110 GPa.", "The r²SCAN gap changes by −32 meV when squeezed and by +23 meV when stretched. Those make no single slope. The squeezed side alone gives a dE/d ln V of 1.62 eV and the stretched side 1.13, and neither counts as a result.", "The least direct gap changes by +6 meV when squeezed and by −25 meV when stretched. Those make no single slope. The squeezed side alone gives a dE/d ln V of −0.29 eV and the stretched side −1.24, and neither counts as a result.", "The remaining notes are on the crystal's structure and ground state.", "The ground state's band edges weren't searched for again with spin–orbit coupling, so its gap with that may be too wide."]}, "run_times": {"this_property": ["r²SCAN relaxation in a fixed cell, 3 runs (56 atoms, 54 k-points): from 21 s (2 steps) to 39 s (5 steps) on 16 vCPUs (AMD EPYC), summing to 97 s.", "r²SCAN single point with band energies, 3 runs (56 atoms, 3×3×3 k-mesh, bands at 21 k-points): 20 s each on 16 vCPUs (AMD EPYC), summing to 60 s.", "Together these used 42 vCPU-minutes."]}}